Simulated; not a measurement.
{"formula": "BaLa2In2O7", "space_group": "P4_2/mnm", "property": "electronic permittivity and Born charges", "method": {"name": "HSE06 perturbation theory, with the ions held, on the structure from r²SCAN", "program": "dft", "known_error": "In our tests of HSE06 on 19 crystals without moments, the electronic permittivity was typically 2% from the measured one, and at worst 35% too low."}, "notes": ["Those differ slightly, which adds to the error of any difference between the runs, and can by itself fail a check.", "The indices and the reflectance, at normal incidence, hold well below the gap and above the vibrations, and the polarisability is by Clausius and Mossotti's relation. A single permittivity is a mean over directions, and the single index and the reflectance follow from the mean electronic permittivity. The principal indices are listed lowest first, and the birefringence is their spread.", "Tensors have x along a and y in the plane of a and b, and a Born tensor is that of the atom at its site's listed position, with a row for each direction of the field. An element's sites are numbered in the structure's order.", "The structure's stability wasn't tested in HSE06.", "The remaining notes are on the crystal's structure and ground state.", "The gap in r²SCAN is typically 20 to 30% too narrow, by our tests."], "caution": "Some of these results are doubtful; see the notes after them.", "structure": {"cell": {"a": 5.942, "c": 20.798}, "sites": [["Ba", "4f", 0.2421, 0.2421, 0], ["La", "8j", 0.2257, 0.2257, 0.1846], ["In", "8j", 0.2424, 0.2424, 0.3989], ["O", "4e", 0, 0, 0.0914], ["O", "4e", 0, 0, 0.3679], ["O", "4g", 0.2969, 0.7031, 0], ["O", "8h", 0, 0.5, 0.1131], ["O", "8j", 0.3136, 0.3136, 0.29]], "relaxed_in": "r²SCAN", "starting_structure": "a measured one from the Crystallography Open Database"}, "values": {"electronic_permittivity": 4.09, "refractive_index": 2.02, "principal_refractive_indices": [2.021, 2.021, 2.028], "birefringence": 0.007, "reflectance_below_the_gap": 0.115, "electronic_polarisability_Å3_per_formula_unit": 22.3, "electronic_permittivity_tensor": [[4.08, 0, 0], [0, 4.08, 0], [0, 0, 4.11]], "born_charges_e": [{"site": "Ba", "mean": 2.78, "tensor": [[2.81, 0.21, 0], [0.21, 2.81, 0], [0, 0, 2.73]]}, {"site": "La", "mean": 3.99, "tensor": [[3.94, 0.27, 0.09], [0.27, 3.94, 0.09], [-0.02, -0.02, 4.08]]}, {"site": "In", "mean": 3.38, "tensor": [[3.36, 0.02, 0.04], [0.02, 3.36, 0.04], [-0.15, -0.15, 3.42]]}, {"site": "O1", "mean": -2.53, "tensor": [[-2.58, 0.21, 0], [0.21, -2.58, 0], [0, 0, -2.44]]}, {"site": "O2", "mean": -2.46, "tensor": [[-2.75, 0.06, 0], [0.06, -2.75, 0], [0, 0, -1.88]]}, {"site": "O3", "mean": -2.41, "tensor": [[-2.09, -0.06, 0], [-0.06, -2.09, 0], [0, 0, -3.06]]}, {"site": "O4", "mean": -2.46, "tensor": [[-2.56, -0.14, 0], [-0.16, -2.76, 0], [0, 0, -2.05]]}, {"site": "O5", "mean": -2.6, "tensor": [[-2.34, 0.05, -0.39], [0.05, -2.34, -0.39], [-0.34, -0.34, -3.13]]}]}, "ground_state": {"method": "r²SCAN", "program": "dft", "energy_above_hull_meV_per_atom": 0, "magnetic_order": "none"}, "notes_on_the_results": {"notes": ["The field's k-mesh was a little too coarse. So HSE06's response is corrected by two thirds of the change that r²SCAN shows from that mesh to a converged one, since HSE06's electronic permittivity changed by about that share in our tests. Uncorrected, the mean electronic permittivity is 4.09."]}, "run_times": {"this_property": ["HSE06 single point (48 atoms, 9 k-points): 53 s on 16 vCPUs (AMD EPYC).", "HSE06 DFPT permittivity and Born charges with their ground state (48 atoms, 9 k-points): 17 min on 32 vCPUs (AMD EPYC).", "r²SCAN DFPT permittivity and Born charges with their ground state (48 atoms, 9 k-points): 2.8 min on 16 vCPUs (AMD EPYC).", "r²SCAN DFPT permittivity and Born charges with their ground state (48 atoms, 16 k-points, further k-points of its own for the field's response): 76 s on 16 vCPUs (AMD EPYC).", "Together these used 10 vCPU-hours."]}}